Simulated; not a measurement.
{"formula": "HoAl3(BO3)4", "space_group": "R32", "property": "electronic permittivity and Born charges", "method": {"name": "HSE06 perturbation theory, with the ions held, on the structure from r²SCAN", "program": "our DFT code", "known_error": "In our tests of HSE06 on 19 crystals without moments, the electronic permittivity was typically 2% from the measured one, and at worst 35% too low, but no tested crystal had 4f in the core."}, "notes": ["The indices and the reflectance, at normal incidence, hold well below the gap and above the vibrations, and the polarisability is by Clausius and Mossotti's relation. A single permittivity is a mean over directions, and the single index and the reflectance follow from the mean electronic permittivity. The principal indices are listed lowest first, and the birefringence is their spread.", "Tensors have x along a and y in the plane of a and b, and a Born tensor is that of the atom at its site's listed position, with a row for each direction of the field. An element's sites are numbered in the structure's order.", "The structure's stability wasn't tested in HSE06.", "The remaining notes are on the crystal's structure and ground state.", "Ho is calculated as trivalent, with its 4f electrons held in the core, so their moment and levels are left out. Its PAW file is pslibrary's, regenerated with an added f projector that was set by agreement with VASP.", "The gap in r²SCAN is usually too narrow, but the 4f levels that are left out, above all Pr's and Tb's, can really lie inside a wide gap, and make the real one narrower still."], "structure": {"cell": {"a": 9.276, "c": 7.208}, "sites": [["Ho", "3a", 0, 0, 0], ["Al", "9d", 0.5556, 0, 0], ["B", "3b", 0, 0, 0.5], ["B", "9e", 0.4433, 0, 0.5], ["O", "9e", 0.5916, 0, 0.5], ["O", "9e", 0.8512, 0, 0.5], ["O", "18f", 0.033, 0.2164, 0.1872]], "relaxed_in": "r²SCAN", "starting_structure": "a measured one from the Crystallography Open Database"}, "values": {"electronic_permittivity": 3.01, "refractive_index": 1.74, "principal_refractive_indices": [1.688, 1.76, 1.76], "birefringence": 0.072, "reflectance_below_the_gap": 0.072, "electronic_polarisability_Å3_per_formula_unit": 17.2, "electronic_permittivity_tensor": [[3.1, 0, 0], [0, 3.1, 0], [0, 0, 2.85]], "born_charges_e": [{"site": "Ho", "mean": 3.77, "tensor": [[3.82, 0, 0], [0, 3.82, 0], [0, 0, 3.69]]}, {"site": "Al", "mean": 3.21, "tensor": [[3.2, 0, 0], [0, 3.26, 0.05], [0, 0.07, 3.18]]}, {"site": "B1", "mean": 2.28, "tensor": [[2.86, 0, 0], [0, 2.86, 0], [0, 0, 1.12]]}, {"site": "B2", "mean": 2.22, "tensor": [[2.53, 0, 0], [0, 2.93, 0.14], [0, -0.03, 1.21]]}, {"site": "O1", "mean": -1.86, "tensor": [[-2.52, 0, 0], [0, -1.62, -0.13], [0, -0.08, -1.43]]}, {"site": "O2", "mean": -1.83, "tensor": [[-2.59, 0, 0], [0, -1.43, -0.26], [0, -0.21, -1.46]]}, {"site": "O3", "mean": -1.89, "tensor": [[-2.46, 0.07, -0.12], [0.08, -1.64, -0.34], [-0.09, -0.34, -1.56]]}]}, "ground_state": {"method": "r²SCAN", "program": "our DFT code", "energy_above_hull_meV_per_atom": 0, "magnetic_order_without_4f_moments": "none"}, "run_times": {"this_property": ["Our DFT code, HSE06 single point (20 atoms, 3×3×3 k-mesh): 26 s on 16 vCPUs (AMD EPYC).", "Our DFT code, HSE06 DFPT permittivity and Born charges with their ground state (20 atoms, 3×3×3 k-mesh): 2.5 min on 16 vCPUs (AMD EPYC).", "Together these used 46 vCPU-minutes."]}}